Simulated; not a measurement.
{"material": "amorphous Co₆₁Ga₂₀Zr₁₉", "nominal_atomic_percent": {"Co": 61.0, "Ga": 20.0, "Zr": 19.0}, "how_its_cells_were_made": "The learned potential PET-OMat-S 1.0 cooled 4 melts of about 100 atoms (starting temperature 1600 to 1800 K) at 13 to 14 K/ps, with its pressure corrected to DFT's, to 45% of their starting temperature, and then to 300 K in a few ps. VASP, in r²SCAN at one k-point, with collinear spin from a ferromagnetic start, then relaxed each glass's atoms and volume at 0 K. So fast a quench leaves more disorder than a real glass has, and the composition may really crystallise or unmix.", "cell": "Number 1 of 4. One cell's values scatter about the glass's.", "atoms_in_the_cell": {"Co": 60, "Ga": 20, "Zr": 19}, "structure": {"method": "A learned potential's quench, relaxed in r²SCAN by VASP.", "cubic_cell_side_angstrom": 11.069, "positions_angstrom": {"Co": [[2.27, 10.42, 4.63], [5.39, 3.88, 7.82], [8.37, 4.66, 7.49], [7.55, 0.14, 5.7], [8.34, 10.41, 3.1], [10.73, 5.09, 0.08], [4.47, 4.78, 1.22], [0.69, 0.55, 0.02], [7.24, 8.77, 6.62], [4.79, 1.52, 8.41], [3.76, 3.89, 3.32], [3.87, 1.55, 4.63], [8.85, 7.14, 7.7], [3.58, 2.93, 6.64], [9.73, 0.67, 5.06], [7.96, 4.75, 3.79], [11.01, 2.2, 1.68], [6.23, 7.19, 4.98], [3.4, 5.57, 8.22], [4.16, 10.19, 8.54], [5.73, 8.73, 10.05], [9.97, 10.02, 10.07], [10.0, 6.51, 3.81], [5.45, 10.27, 1.49], [11.0, 2.48, 4.02], [10.55, 8.73, 7.87], [0.5, 6.67, 1.96], [5.63, 11.04, 10.35], [10.55, 5.71, 8.14], [8.01, 0.33, 10.03], [9.03, 6.4, 1.21], [8.27, 6.43, 5.59], [8.73, 5.33, 9.75], [0.57, 9.36, 0.75], [1.3, 7.16, 8.47], [6.5, 4.47, 9.76], [6.42, 9.18, 3.75], [4.68, 7.83, 6.59], [9.03, 10.63, 7.59], [7.17, 0.77, 1.14], [2.33, 2.14, 0.73], [9.6, 0.26, 0.95], [3.62, 9.34, 0.0], [8.08, 8.85, 9.03], [2.5, 10.91, 1.45], [1.35, 1.34, 5.43], [4.98, 6.27, 10.39], [0.65, 8.43, 4.0], [1.63, 5.39, 6.79], [4.0, 10.45, 3.22], [3.24, 6.29, 2.74], [7.36, 7.04, 10.32], [5.65, 5.53, 3.26], [1.31, 4.99, 9.42], [2.11, 1.67, 3.08], [10.98, 7.02, 6.17], [6.67, 3.22, 1.71], [10.08, 3.58, 8.86], [10.13, 2.04, 6.82], [6.65, 4.56, 5.86]], "Ga": [[6.58, 10.56, 8.13], [2.79, 0.46, 7.12], [9.95, 8.49, 2.3], [6.16, 2.27, 10.53], [1.97, 3.6, 4.91], [5.77, 1.92, 6.19], [9.99, 4.46, 2.47], [3.25, 0.72, 10.21], [4.0, 8.11, 4.22], [3.72, 7.88, 8.8], [0.66, 2.98, 10.52], [6.91, 5.38, 0.97], [10.28, 1.12, 9.14], [6.2, 0.51, 3.62], [2.36, 8.56, 2.2], [1.41, 6.19, 4.33], [0.25, 10.68, 6.6], [5.92, 3.21, 3.95], [8.21, 2.73, 5.55], [7.74, 7.22, 3.09]], "Zr": [[0.13, 10.89, 3.11], [8.85, 2.98, 0.1], [4.52, 1.77, 1.75], [2.4, 6.78, 11.02], [7.73, 2.21, 8.22], [3.62, 3.7, 10.02], [6.3, 6.48, 7.91], [10.33, 7.51, 10.36], [1.28, 2.94, 7.73], [5.16, 7.62, 1.64], [4.1, 5.47, 5.48], [2.12, 8.4, 6.37], [1.7, 4.27, 1.93], [9.37, 8.93, 5.15], [8.61, 1.93, 2.98], [7.86, 9.24, 0.65], [10.32, 4.54, 5.58], [4.93, 10.25, 5.84], [1.49, 9.7, 9.3]]}}, "density": {"method": "The volume that VASP's r²SCAN gave after the learned potential's quench.", "known_error": "Against 31 measured amorphous metals it was 3% high on average, and its root-mean-square error in a change was 9%.", "g_per_cm3": 8.16}}